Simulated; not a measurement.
{"formula": "Ba3Ru2O7", "space_group": "Cmmm", "property": "orbital make-up of the electronic states", "method": {"name": "r²SCAN+rVV10, with Löwdin's projections of the states", "program": "our DFT code", "known_error": "In our tests on 61 crystals, our DFT code and VASP agreed within 0.05 eV on a centre and 1 point on a share nine times in ten, but another choice of orbitals often changes a share by 10 to 60% of itself, and typically moves a centre by 0.1 eV, or by 0.3 for an early metal's d and 0.7 for a metal's p."}, "notes": ["Our DFT code projects the states on free atoms' orbitals, made orthogonal by Löwdin's method, and our own script averages over energy, so counts and shares are approximate.", "A shell's centre is the mean energy of the middle 80% of its filled states, over all its element's atoms, and its marks are the means around their 10% and 90% points. Its count includes its share of the bonds, so a formally empty shell has one too.", "What a shell has below the lowest energy that is counted, as in the 2s bands of N, O and F, is left out, so its count can be short.", "Energies are from the Fermi level, and states are counted down to −12 eV, or −17 for Ba 5p. A shell may have gaps between its marks, so its centre is a mean and needn't be a level. Weight in a distant band can pull a mark far out, and the centre too.", "Densities of states are of both spins, and are converged to about 5%, except beside narrow peaks and in dips. Those at the Fermi level are averaged over about 0.1 eV, so beside a steep edge they take in its tail.", "The rest of the states lies in shells that aren't named, such as most elements' outer s, or in no orbital, as between the atoms. Most metals' empty p shells aren't projected on, so their neighbours' counts and shares take in part of that weight.", "The empty d shell of Ba is projected on for the shares, and not for the counts.", "The d shell of Ba is wide enough to take in part of the neighbours' states, so its weight at the Fermi level can be too high.", "These states are calculated without spin–orbit coupling, which would split Ba 5p.", "The remaining notes are on the crystal's structure and ground state.", "Without a U, r²SCAN+rVV10 can turn an insulating oxide or halide with moments into a metal.", "r²SCAN+rVV10 can give a metal moments that are too large, or that the real one lacks, and can choose the wrong order."], "caution": "The crystal's structure or ground state is in some doubt; see the notes after the results.", "structure": {"cell": {"a": 4.038, "b": 21.51, "c": 3.958}, "sites": [["Ba", "2a", 0, 0, 0], ["Ba", "4i", 0, 0.1803, 0], ["Ru", "4j", 0, 0.4059, 0.5], ["O", "2c", 0.5, 0, 0.5], ["O", "4i", 0, 0.4054, 0], ["O", "4j", 0, 0.094, 0.5], ["O", "4j", 0, 0.314, 0.5]], "relaxed_in": "r²SCAN+rVV10", "starting_structure": "a calculated one from the Alexandria database"}, "values": {"filled_shells": {"Ba 5p": {"electrons_per_atom": 5.9, "centre_eV": -12.59, "lower_mark_eV": -13.3, "upper_mark_eV": -11.0}, "Ru 4d": {"electrons_per_atom": 5.9, "centre_eV": -4.1, "lower_mark_eV": -7.1, "upper_mark_eV": -0.7}, "O 2p": {"electrons_per_atom": 5.0, "centre_eV": -4.09, "lower_mark_eV": -6.7, "upper_mark_eV": -1.9}}, "states_at_the_fermi_level_per_eV_per_atom": 0.17, "mean_states_per_eV_per_atom_in_ranges_from_the_fermi_level": {"−1.5 to 0 eV": 0.34, "−0.3 to 0 eV": 0.15, "0 to 0.3 eV": 0.37, "0 to 1.5 eV": 0.31}, "shares_at_the_fermi_level_percent": {"Ru 4d": 66, "O 2p": 27, "Ba 5d": 3, "the rest": 3}, "states_at_the_fermi_level_per_eV_per_atom_of_its_element": {"Ba 5d": 0.023, "Ru 4d": 0.67, "O 2p": 0.08}}, "ground_state": {"method": "r²SCAN+rVV10", "program": "our DFT code", "energy_above_hull_meV_per_atom": 65, "magnetic_order": "ferromagnetic", "kind_of_order_is_decided_in_this_method": false}, "notes_on_the_results": {"notes": ["Within 1.5 eV of the Fermi level the density of states, per eV and atom and averaged over about 0.1 eV, is highest (0.57) at −1.15 eV. It stays above half of that from −1.38 to −0.53 eV. Within 1.5 eV of the Fermi level it is lowest (0.14) at +1.45 eV.", "The remaining notes are on the crystal's structure and ground state.", "Another structure of this formula, one built by analogy with a form of Sr₃Ru₂O₇, in space group I4/mmm, lies 62 meV per atom below the crystal.", "The magnetic order is undecided, since the lowest states are too close to rank with confidence.", "The ground state leaves out spin–orbit coupling, which is strong on Ru, and can change or remove the moments, and with them the order and any gap."]}, "run_times": {"this_property": ["Our DFT code, r²SCAN+rVV10 single point with density of states, 2 runs (12 atoms, 9×9×9 k-mesh, 17×17×17 k-mesh for the density of states, spin-polarised): 95 s to 1.8 min each on 16 vCPUs (AMD EPYC).", "Of these, the runs added for the analysis of the shells (methods run: r²SCAN+rVV10) used 25 vCPU-minutes.", "Of these, the runs added for the analysis of the Fermi level (methods run: r²SCAN+rVV10) used 29 vCPU-minutes.", "A calculation may also rest on runs that weren't added for it."]}}